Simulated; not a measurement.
{"formula": "SrCaCoF6", "space_group": "P-31c", "property": "magnetic ordering temperature, exchange couplings and magnons", "method": {"name": "r²SCAN+U (U = 2.3 eV on Co) fit to collinear orders' energies, with a classical Monte Carlo", "program": "The DFT code and UppASD 6.0.2", "known_error": "On oxides and fluorides with a U it was mostly too low, and came within a quarter of the measured ordering temperature for 7 of 9 in our first test but only 1 of 11 in a second, where it gave 0.1 to 2 times the measured one, and it was far too high for a ferromagnetic iodide."}, "notes": ["These values belong to the calculated collinear order, which may well not be the real one, and another order would have others.", "The couplings are from the energies of collinear orders, with the relaxed crystal held. 10 runs were made, in cells of up to 36 atoms. The k-meshes have 16 to 48 points.", "The remaining notes are on the crystal's structure and ground state.", "In our tests on five chlorides and bromides, the gap in r²SCAN with a U was up to 1.5 eV too narrow. We have tested no fluoride, whose gap may be several eV too narrow.", "r²SCAN+U can choose the wrong magnetic order, or give one to a crystal that really has none."], "caution": "The crystal's structure or ground state is in some doubt; see the notes after the results.", "values": {"curie_temperature_K": null}, "structure": {"cell": {"a": 5.64, "c": 10.157}, "sites": [["Sr", "2b", 0, 0, 0], ["Ca", "2c", "1/3", "2/3", 0.25], ["Co", "2d", "2/3", "1/3", 0.25], ["F", "12i", 0.0261, 0.3641, 0.6397]], "relaxed_in": "r²SCAN+U (U = 2.3 eV on Co)", "starting_structure": "a calculated one from the Alexandria database"}, "ground_state": {"method": "r²SCAN+U", "program": "dft", "energy_above_hull_meV_per_atom": 75, "magnetic_order": "ferromagnetic", "kind_of_order_is_decided_in_this_method": false}, "notes_on_the_results": {"notes": ["They are fitted to E = −Σ J e·e over pairs of unit vectors, so a positive J favours parallel spins. There are 3 couplings, out to 8.3 Å, which take in those of longer bonds. The fit misses the energies by 0.00 meV per spin, where those energies span 0.05 meV per spin. The spins are Co 3.0 μB, by the orders' net moments.", "No coupling reaches 0.01 meV, so its spins are as good as free, and there are no values.", "The remaining notes are on the crystal's structure and ground state.", "The magnetic order is undecided, since the lowest states are too close to rank with confidence."]}, "run_times": {"this_property": ["r²SCAN+U single point, 2 runs (18 atoms, 48 k-points, spin-polarised): 18 to 28 s each on 4 vCPUs (AMD EPYC).", "r²SCAN+U single point, 8 runs (36 atoms, spin-polarised): from 13 s to 27 s (both of those: 16 k-points) on 16 vCPUs (AMD EPYC), summing to 2.4 min.", "Together these used 42 vCPU-minutes."]}}